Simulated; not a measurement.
{"formula": "Zn3(BO3)(PO4)", "space_group": "Cm", "property": "surface energy and band edges", "of": {"face": "(1 3 0)", "terminations": ["half a plane of Zn, with O at 0.12 Å beneath it as cut", "half a plane of Zn, with O at 0.19 Å and 2 O at 0.43 Å beneath it as cut"]}, "method": {"name": "r²SCAN on a slab", "program": "dft"}, "notes": ["The cut leaves half of one plane on each side, and a face that ends in a whole plane can have very different values.", "The cut breaks 11.5 Zn–O (1.98 to 2.13 Å) bonds per nm², besides 5.8 Zn–O (2.45 to 2.50 Å) contacts, for the two new faces together.", "The slab's two sides differ, so its energy and stress are their means, and any pair of numbers is in the order of the terminations.", "The slab is bare and stoichiometric. A learned potential (PET-OMat) chose its cut.", "The remaining notes are on the crystal's structure and ground state.", "The gap in r²SCAN is typically 20 to 30% too narrow, by our tests."], "caution": "Some of these results are doubtful; see the notes after them.", "values": {"mean_surface_energy_J_per_m2": null, "ionisation_energy_eV": null, "electron_affinity_eV": null}, "structure": {"cell": {"a": 9.727, "b": 12.738, "c": 4.891, "beta": 119.86}, "sites": [["Zn", "4b", 0, 0.1089, 0], ["Zn", "4b", 0.02, 0.363, 0.9976], ["Zn", "4b", 0.1911, 0.2493, 0.6926], ["B", "4b", 0.3603, 0.287, 0.3623], ["P", "2a", 0.1953, 0, 0.6937], ["P", "2a", 0.6498, 0, 0.6013], ["O", "2a", 0.0482, 0, 0.3604], ["O", "2a", 0.1471, 0, 0.95], ["O", "2a", 0.5678, 0, 0.2373], ["O", "2a", 0.8303, 0, 0.7387], ["O", "4b", 0.0996, 0.4003, 0.7034], ["O", "4b", 0.2087, 0.2825, 0.3156], ["O", "4b", 0.2918, 0.1005, 0.7286], ["O", "4b", 0.3864, 0.2798, 0.1091], ["O", "4b", 0.4886, 0.294, 0.6638]], "relaxed_in": "r²SCAN", "starting_structure": "a measured one from the Crystallography Open Database", "slab": {"atoms": 120, "thickness_A": 19.0, "surface_cell": {"a": 4.89, "b": 14.36, "gamma": 80.5}}}, "ground_state": {"method": "r²SCAN", "program": "dft", "energy_above_hull_meV_per_atom": 5, "magnetic_order": "none"}, "notes_on_the_results": {"notes": ["As cut, the slab has an electric field inside, from a polar cut or from charge that passes between its sides, and it wasn't relaxed. Another termination of this face needn't have one. Such a field tilts a slab's levels, and makes its energy depend on its thickness. So its figures are unreliable, and none is given as a value."], "on_the_method": {"known_error": "None applies, since it gives no value."}}, "run_times": {"this_property": ["The learned potential PET-OMat, first guess at the structure, which DFT may not use (24 atoms): 12 s on 4 vCPUs (AMD EPYC).", "The learned potential PET-OMat, screening and relaxations of candidate slabs, 4 runs (at most 128 atoms): from 2.4 min (1 face) to 10 min (15 faces) on 16 vCPUs, summing to 21 min.", "r²SCAN relaxation in a fixed cell, 5 runs (cell with vacuum): from 23 s (48 atoms, 8 k-points, 6 steps) to 4.1 min (120 atoms, 25 k-points, 3 steps) on 16 vCPUs (AMD EPYC), summing to 9.3 min.", "r²SCAN single point, 17 runs: from 20 s (24 atoms, 128 k-points) to 8.3 min (120 atoms, 49 k-points, cell with vacuum) on 16 vCPUs (AMD EPYC), summing to 47 min.", "r²SCAN single point, 5 runs: from 30 s (24 atoms, 54 k-points) to 44 s (24 atoms, 70 k-points) on 4 vCPUs (AMD EPYC), summing to 3.0 min.", "r²SCAN single point with band energies, 2 runs (cell with vacuum): 89 s (72 atoms, 15 k-points, bands at 29 k-points) and 9.4 min (120 atoms, 49 k-points, bands at 20 k-points) on 16 vCPUs (AMD EPYC).", "r²SCAN single point with band energies, 2 runs (24 atoms, bands at 1 k-point): 15 s (24 k-points) and 20 s (45 k-points) on 4 vCPUs (AMD EPYC).", "HSE06 single point with band energies (24 atoms, 24 k-points, bands at 3 k-points): 32 s on 16 vCPUs (AMD EPYC).", "HSE06 single point, 2 runs (cell with vacuum): 6.5 min (48 atoms, 6 k-points) and 34 min (72 atoms, 9 k-points) on 16 vCPUs (AMD EPYC).", "Together these used 35 vCPU-hours.", "These runs were for 5 cuts of its faces together."]}}